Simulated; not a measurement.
{"formula": "Ba2AlS4", "space_group": "P-1", "property": "spin–orbit splittings at the band edges", "method": {"name": "r²SCAN with spin–orbit coupling", "program": "dft", "known_error": "In our tests on 11 semiconductors with no atom heavier than tellurium, r²SCAN's split-off energies were typically 5% under the measured ones (in Carrier and Wei, arXiv:cond-mat/0403409), while its gaps are usually too narrow, and its spin splittings have had only one test against measurement (Sakano et al., arXiv:1205.3005)."}, "notes": ["The bands, and so the gap, were made self-consistent with spin–orbit coupling, with no atom moved.", "The crystal has an inversion, which with time reversal keeps every level twofold, so no band's spins are split.", "Coordinates of k are in the reciprocal axes of the conventional cell.", "The remaining notes are on the crystal's structure and ground state.", "The gap in r²SCAN+rVV10 is typically 20 to 30% too narrow, by our tests."], "structure": {"cell": {"a": 6.19, "b": 9.874, "c": 12.732, "alpha": 104.14, "beta": 90.32, "gamma": 91.25}, "sites": [["Ba", "2i", 0.2361, 0.0753, 0.384], ["Ba", "2i", 0.2502, 0.4209, 0.1026], ["Ba", "2i", 0.255, 0.9017, 0.853], ["Ba", "2i", 0.2567, 0.6239, 0.4735], ["Al", "2i", 0.1779, 0.8023, 0.1182], ["Al", "2i", 0.3188, 0.2021, 0.6965], ["S", "2i", 0.076, 0.3456, 0.3127], ["S", "2i", 0.1849, 0.2313, 0.8648], ["S", "2i", 0.235, 0.3305, 0.584], ["S", "2i", 0.2455, 0.0231, 0.1155], ["S", "2i", 0.2555, 0.6486, 0.9647], ["S", "2i", 0.2677, 0.9717, 0.6117], ["S", "2i", 0.3182, 0.7469, 0.2682], ["S", "2i", 0.4159, 0.3446, 0.3136]], "relaxed_in": "r²SCAN+rVV10", "starting_structure": "a guess, made by putting other elements into another crystal's structure, and relaxing or resizing it with learned potentials"}, "values": {"r²SCAN_gap_without_the_coupling_eV": 2.13, "r²SCAN_gap_with_the_coupling_eV": 2.13, "valence_top_at": "near k = (0.5, 0, −0.33)", "conduction_bottom_at": "zone-boundary point k = (0.5, 0, 0)", "valence_spin_splitting_meV": 0, "valence_spin_splitting_coefficient_α_eV_Å": 0, "conduction_spin_splitting_meV": 0, "conduction_spin_splitting_coefficient_α_eV_Å": 0}, "ground_state": {"method": "r²SCAN+rVV10", "program": "dft", "energy_above_hull_meV_per_atom": 0, "magnetic_order": "none"}, "notes_on_the_results": {"notes": ["Without the coupling, neither edge is a threefold level that lies clear of the other bands, so no split-off energy is given."]}, "run_times": {"this_property": ["r²SCAN single point, 2 runs (28 atoms): 11 s (18 k-points) and 25 s (60 k-points) on 16 vCPUs (AMD EPYC).", "r²SCAN single point with band energies, 3 runs (28 atoms, 18 k-points): from 15 s (bands at 15 k-points) to 42 s (bands at 87 k-points) on 16 vCPUs (AMD EPYC), summing to 80 s.", "r²SCAN+SOC single point with band energies (28 atoms, 18 k-points, with a search for the band edges over many further k-points): 55 s on 16 vCPUs (AMD EPYC).", "Together these used 46 vCPU-minutes."]}}